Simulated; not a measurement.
{"formula": "La3CuN", "space_group": "P4/mbm", "property": "orbital make-up of the electronic states", "method": {"name": "r²SCAN+rVV10, with Löwdin's projections of the states", "program": "our DFT code", "known_error": "In our tests on 61 crystals, our DFT code and VASP agreed within 0.05 eV on a centre and 1 point on a share nine times in ten, but another choice of orbitals often changes a share by 10 to 60% of itself, and typically moves a centre by 0.1 eV, or by 0.3 for an early metal's d and 0.7 for a metal's p."}, "notes": ["Our DFT code projects the states on free atoms' orbitals, made orthogonal by Löwdin's method, and our own script averages over energy, so counts and shares are approximate.", "A shell's centre is the mean energy of the middle 80% of its filled states, over all its element's atoms, and its marks are the means around their 10% and 90% points. Its count includes its share of the bonds, so a formally empty shell has one too.", "What a shell has below the lowest energy that is counted, as in the 2s bands of N, O and F, is left out, so its count can be short.", "Energies are from the Fermi level, and states are counted down to −12 eV. A shell may have gaps between its marks, so its centre is a mean and needn't be a level. Weight in a distant band can pull a mark far out, and the centre too.", "Densities of states are of both spins, and are converged to about 5%, except beside narrow peaks and in dips. Those at the Fermi level are averaged over about 0.1 eV, so beside a steep edge they take in its tail.", "The rest of the states lies in shells that aren't named, such as most elements' outer s, or in no orbital, as between the atoms. Most metals' empty p shells aren't projected on, so their neighbours' counts and shares take in part of that weight.", "The d shell of La is wide enough to take in part of the neighbours' states, so its weight in the filled states and at the Fermi level can be too high.", "The f shell of La is empty in the free atom, so its count is mixed in from other states, and its weight in the filled states and at the Fermi level depends much on the projection."], "caution": "The crystal's structure or ground state is in some doubt; see the notes after the results.", "values": {"filled_shells": {"La 5d": {"electrons_per_atom": 2.0, "centre_eV": -1.63, "lower_mark_eV": -3.7, "upper_mark_eV": -0.2}, "La 4f": {"electrons_per_atom": 0.2, "centre_eV": -1.97, "lower_mark_eV": -3.5, "upper_mark_eV": -0.3}, "Cu 3d": {"electrons_per_atom": 9.7, "centre_eV": -2.77, "lower_mark_eV": -2.9, "upper_mark_eV": -2.6}, "N 2p": {"electrons_per_atom": 3.9, "centre_eV": -3.04, "lower_mark_eV": -4.0, "upper_mark_eV": -2.1}}, "states_at_the_fermi_level_per_eV_per_atom": 0.7, "mean_states_per_eV_per_atom_in_ranges_from_the_fermi_level": {"−1.5 to 0 eV": 0.65, "−0.3 to 0 eV": 0.81, "0 to 0.3 eV": 0.75, "0 to 1.5 eV": 0.88}, "shares_at_the_fermi_level_percent": {"La 5d": 76, "La 4f": 6, "Cu 3d": 4, "N 2p": 1, "the rest": 12}, "states_at_the_fermi_level_per_eV_per_atom_of_its_element": {"La 5d": 0.9, "La 4f": 0.068, "Cu 3d": 0.14, "N 2p": 0.046}}, "structure": {"cell": {"a": 6.954, "c": 5.097}, "sites": [["La", "2a", 0, 0, 0], ["La", "4h", 0.1823, 0.6823, 0.5], ["Cu", "2d", 0, 0.5, 0], ["N", "2b", 0, 0, 0.5]], "relaxed_in": "r²SCAN+rVV10", "starting_structure": "a calculated one from the Alexandria database"}, "ground_state": {"method": "r²SCAN+rVV10", "program": "our DFT code", "energy_above_hull_meV_per_atom": 75, "magnetic_order": "none"}, "notes_on_the_results": {"notes": ["Within 1.5 eV of the Fermi level the density of states, per eV and atom and averaged over about 0.1 eV, is highest (1.12) at −0.35 eV. Within 1.5 eV of the Fermi level it is lowest (0.10) at the lower end of that range.", "The remaining notes are on the crystal's structure and ground state.", "The crystal lies 75 meV per atom above another structure of this formula, one built by analogy with a form of La₃ZnN, in space group Pnma."]}, "run_times": {"this_property": ["Our DFT code, r²SCAN+rVV10 single point with density of states (10 atoms, 175 k-points, 1,300-point k-mesh for the density of states): 34 s on 16 vCPUs (Intel Xeon)."]}}